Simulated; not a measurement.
{"formula": "K2(PF6)F2", "space_group": "C2/m", "property": "electric field gradients and quadrupole couplings", "method": {"name": "r²SCAN", "program": "dft", "known_error": "In our tests on 74 crystals, none a known magnet or with a U, 83 quadrupole couplings lay typically 10% from the measured ones, but small ones can be far off, and in four salts with nearly degenerate d orbitals Fe's Mössbauer splittings were mostly 1.6 to 3 times too large."}, "notes": ["The gradients are for atoms at rest. Vzz is the tensor's principal value of largest size. A coupling is the size of eQVzz/h, for the isotope's tabulated quadrupole moment Q (Stone, IAEA, INDC(NDS)-0833, 2021). A site's number counts its element's sites in the structure's order.", "The gradients are those of the magnetic state, whose order, uneven filling of the orbitals or slight distortion can give a site a gradient or an asymmetry that the structure's symmetry forbids. Where it makes a site's atoms differ, the largest is given. An NQR line leaves out the hyperfine field of that order, which would split it.", "The remaining notes are on the crystal's structure and ground state.", "Where the moments lie on non-metals, the gap in r²SCAN can be far narrower than a hybrid functional's.", "r²SCAN can choose the wrong magnetic order, or give one to a crystal that really has none."], "caution": "The crystal's structure or ground state is in some doubt; see the notes after the results.", "values": {"sites": {"K": {"Vzz_1e21_V_per_m2": -2.22, "asymmetry": 0.7, "Vzz_axis": "at 19° to its shortest bond (to F)", "isotope": "39K", "quadrupole_coupling_size_MHz": 3.23, "highest_NQR_line_MHz": 1.74}, "P": {"Vzz_1e21_V_per_m2": -1.05, "asymmetry": 0.07}, "F1": {"Vzz_1e21_V_per_m2": 19.8, "asymmetry": 0.01}, "F2": {"Vzz_1e21_V_per_m2": 25.9, "asymmetry": 0.08}, "F3": {"Vzz_1e21_V_per_m2": 19.3, "asymmetry": 0.08}}}, "structure": {"cell": {"a": 10.48, "b": 7.6, "c": 4.867, "beta": 113.68}, "sites": [["K", "4i", 0.324, 0, 0.701], ["P", "2a", 0, 0, 0], ["F", "4i", 0.0954, 0, 0.812], ["F", "4i", 0.4256, 0, 0.2958], ["F", "8j", 0.0988, 0.1508, 0.2196]], "relaxed_in": "r²SCAN", "starting_structure": "a calculated one from the Alexandria database"}, "ground_state": {"method": "r²SCAN", "program": "dft", "energy_above_hull_meV_per_atom": 38, "magnetic_order": "ferromagnetic", "kind_of_order_is_decided_in_this_method": false}, "notes_on_the_results": {"notes": ["The remaining notes are on the crystal's structure and ground state.", "The magnetic order is undecided, since the lowest states are too close to rank with confidence."]}, "run_times": {"this_property": ["r²SCAN single point with electric field gradients (11 atoms, 256 k-points, spin-polarised): 19 s on 16 vCPUs (Intel Xeon)."]}}